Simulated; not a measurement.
{"formula": "Sr5As2OS", "space_group": "P4/mmm", "property": "Bader charges", "method": {"name": "r²SCAN+rVV10, with Bader's analysis of the density", "program": "our DFT code", "known_error": "In our tests on over 100 crystals, our DFT code's and VASP's mean charges of an element differed by 0.01 e in the median, and by about 0.3 e at most, in perchlorates, where our DFT code's match a calculation with all the electrons."}, "notes": ["Sites are numbered by element in the order of the structure's list, and are given only where an element's atoms differ by 0.05 e or more.", "A Bader charge is not an oxidation state: in a salt it's usually smaller, and in an alloy it also counts how the atoms share the space.", "Our own script averages the atoms' charges, and gives any maximum of the density on a bond between two like atoms of a non-metal or metalloid to those atoms.", "The remaining notes are on the crystal's structure and ground state.", "The gap in r²SCAN+rVV10 is typically 20 to 30% too narrow, by our tests."], "structure": {"cell": {"a": 4.734, "c": 11.2}, "sites": [["Sr", "1a", 0, 0, 0], ["Sr", "2e", 0, 0.5, 0.5], ["Sr", "2h", 0.5, 0.5, 0.2523], ["As", "2g", 0, 0, 0.2956], ["O", "1d", 0.5, 0.5, 0.5], ["S", "1c", 0.5, 0.5, 0]], "relaxed_in": "r²SCAN+rVV10", "starting_structure": "a calculated one from the Alexandria database"}, "values": {"mean_charges_e": {"Sr": 1.44, "As": -2.06, "O": -1.53, "S": -1.58}, "charges_of_unlike_sites_e": {"Sr1": 1.54, "Sr2": 1.38, "Sr3": 1.45}, "mean_basin_volumes_Å3": {"Sr": 19.8, "As": 46.8, "O": 14.9, "S": 43.2}}, "ground_state": {"method": "r²SCAN+rVV10", "program": "our DFT code", "energy_above_hull_meV_per_atom": 66, "magnetic_order": "none"}, "run_times": {"this_property": ["Our DFT code, r²SCAN+rVV10 single point with Bader charges (9 atoms, 144 k-points): 18 s on 4 vCPUs (AMD EPYC)."]}}